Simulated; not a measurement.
{"formula": "V8O15", "space_group": "P-1", "property": "surface energy and work function", "of": {"face": "(1 -1 0)", "termination": "half a plane of O, with half a plane of V at 0.50 Å, 2 O at 0.66 Å, V at 0.84 Å, half a plane of O at 0.95 Å and O at 1.21 Å beneath it as cut"}, "method": {"name": "r²SCAN on a slab", "program": "dft", "known_error": "In our r²SCAN tests on four faces of Fe and Ni, work functions were 0.25 to 1.0 eV too low, and Fe's mean surface energy matched measurement; other magnets' are untested."}, "notes": ["The slab was started in the crystal's magnetic order, and no other was tried at the face.", "The surface stress is rough: in our test on one face of a metal, it went from 0.8 to 1.9 N/m with the mesh and the thickness.", "The moments are sizes, for each element's outermost atoms, however deep those lie. Each is within a sphere whose radius is about 0.4 of its atom's shortest bond, so a change in that bond at the face changes the value by that alone.", "The cut isn't flat, but goes round some atoms.", "The cut breaks 19.3 V–O (1.89 to 2.18 Å) bonds per nm², for the two new faces together.", "The slab's atoms weren't shaken in DFT, so any distortion that orders the orbitals at the face may have been missed. In our tests with a U on six faces whose ions have a choice of orbitals, shaking lowered two surface energies, by 12 and 23%.", "The slab is bare and stoichiometric. A learned potential (PET-OMat) chose its cut and starting positions, from which r²SCAN relaxed it. A reconstruction may have been missed, and no other thickness was tried.", "The remaining notes are on the crystal's structure and ground state.", "Without a U, r²SCAN can turn an insulating oxide or halide with moments into a metal.", "r²SCAN can give a metal moments that are too large, or that the real one lacks, and can choose the wrong order."], "caution": "Some of these results are doubtful; see the notes after them.", "structure": {"cell": {"a": 5.439, "b": 6.974, "c": 13.36, "alpha": 102.49, "beta": 97.77, "gamma": 108.84}, "sites": [["V", "2i", 0.1753, 0.1788, 0.4512], ["V", "2i", 0.1852, 0.6818, 0.4549], ["V", "2i", 0.1912, 0.5004, 0.1928], ["V", "2i", 0.2168, 0.0067, 0.1907], ["V", "2i", 0.2746, 0.3409, 0.9418], ["V", "2i", 0.2636, 0.8376, 0.9375], ["V", "2i", 0.3262, 0.6486, 0.6811], ["V", "2i", 0.3141, 0.1576, 0.6867], ["O", "2i", 0.0028, 0.8682, 0.4201], ["O", "2i", 0.0327, 0.4987, 0.3198], ["O", "2i", 0.0794, 0.2076, 0.1559], ["O", "2i", 0.0857, 0.8292, 0.0544], ["O", "2i", 0.1245, 0.5261, 0.8908], ["O", "2i", 0.1437, 0.1457, 0.7871], ["O", "2i", 0.1972, 0.8465, 0.6079], ["O", "2i", 0.2148, 0.4685, 0.5235], ["O", "2i", 0.3218, 0.1872, 0.3422], ["O", "2i", 0.3462, 0.8092, 0.2426], ["O", "2i", 0.3758, 0.5086, 0.0792], ["O", "2i", 0.4032, 0.1355, 0.9767], ["O", "2i", 0.429, 0.8335, 0.8154], ["O", "2i", 0.4621, 0.4584, 0.7179], ["O", "2i", 0.4875, 0.2002, 0.5497]], "relaxed_in": "r²SCAN", "starting_structure": "a calculated one from the Materials Project", "slab": {"atoms": 138, "thickness_A": 14.7, "surface_cell": {"a": 7.33, "b": 13.36, "gamma": 107.8}}}, "values": {"surface_energy_J_per_m2": 0.88, "work_function_eV": 5.63, "tensile_surface_stress_averaged_over_directions_N_per_m": -1.1, "outer_atoms_move_out_from_slab_middle_A": {"O": -0.02}, "moment_within_spheres_of_topmost_atoms_μB": {"V": 0.52}, "their_moment_within_spheres_in_the_crystal_μB": {"V": 0.81}}, "ground_state": {"method": "r²SCAN", "program": "dft", "energy_above_hull_meV_per_atom": 1, "magnetic_order": "ferromagnetic"}, "notes_on_the_results": {"notes": ["Relaxing moves V atoms by up to 1.6 Å, so the values are of a face that has rearranged, and may no longer end as it was cut.", "In r²SCAN+U (U = 1 eV on V) the crystal is a metal. Here it's relaxed and cut without the U, which our slabs keep only for closed shells, or for magnets with a clear gap. The slab's d or f electrons may still have settled in other orbitals than the crystal's, which isn't checked directly."]}, "run_times": {"this_property": ["The learned potential PET-OMat, first guess at the structure, which DFT may not use (46 atoms): 14 s on 4 vCPUs (AMD EPYC).", "The learned potential PET-OMat, screening and relaxations of candidate slabs, 5 runs: from 9 s (at most 96 atoms) to 10 min (at most 165 atoms, 9 faces) on 16 vCPUs (AMD EPYC), summing to 25 min.", "r²SCAN relaxation in a fixed cell, 5 runs (spin-polarised, cell with vacuum): from 4.0 min (46 atoms, 42 k-points, 16 steps) to 37 min (138 atoms, 21 k-points, 28 steps) on 16 vCPUs (AMD EPYC), summing to 70 min.", "r²SCAN single point, 3 runs (138 atoms, 40 k-points, spin-polarised, cell with vacuum): 5.6 to 9.8 min each on 32 vCPUs (AMD EPYC), summing to 21 min.", "r²SCAN single point, 5 runs (46 atoms, spin-polarised): from 2.0 min (80 k-points, cell with vacuum) to 5.5 min (560 k-points) on 16 vCPUs (AMD EPYC), summing to 20 min.", "Together these used 42 vCPU-hours.", "These runs were for 5 cuts of its faces together."]}}